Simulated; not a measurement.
{"formula": "RuAl2", "space_group": "Fddd", "property": "point defect", "of": {"defect": "Ge on Al's site"}, "method": {"name": "r²SCAN supercell at one k-point, searched from several starting structures in PBEsol, corrected for its size, and set against HSE06's band edges", "program": "VASP 6.6.1, with our DFT code for the band edges and the permittivity, and pydefect 0.10.1 for the correction", "known_error": "Twenty donors' levels were 0.15 eV from measured ones on average, but the seven deeper than 0.1 eV were 0.4 off and the worst 1.4; formation energies were 0.5 eV off for Schottky and Frenkel pairs, nearly all in halides, and a like calculation of neutral oxygen vacancies was 0.8 eV off."}, "notes": ["Charges from +1 to −1 were calculated, in a supercell of 72 atoms whose images lie 9.9 Å apart. There, at one mean-value k-point, away from Γ, VASP relaxed ten defect structures with PBEsol, and then, with r²SCAN, the best at each charge that the defect held. A relaxation stops, often at its first step in the second functional, once it is predicted to gain under 4 meV more in the first or 8 meV in the second, and that gain is counted. One that runs out of steps may have up to 50 meV left. The size correction (after Kumagai and Oba) uses a static permittivity of 31 to 59 by axis.", "Only the nearest neighbours are listed, so longer bonds may be left out.", "The remaining notes are on the crystal's structure and ground state.", "In an intermetallic compound, boride, carbide or silicide of a transition metal, the gap in r²SCAN can be too wide as well as too narrow."], "caution": "Some of these results are doubtful; see the notes after them.", "values": {"host_band_gap_eV": 0.59, "stable_charges": [1, 0], "transition_levels": [{"charges": "+1/0", "above_valence_band_eV": 0.58, "below_conduction_band_eV": 0.01, "kind": "shallow donor"}], "formation_energy_with_fermi_level_at_valence_band_top_eV": {"+1": 0.1, "0": 0.68}, "formation_energy_with_fermi_level_in_mid_gap_eV": 0.39, "growth_for_these_energies": {"favours_the_defect": "most", "chemical_potentials_from_elements_at_0_K_eV": {"Ge": 0.0, "Al": -0.74}, "in_equilibrium_with": ["elemental Ge", "solid Ru₂Ge₃ from the Materials Project"]}}, "structure": {"origin_choice": 2, "cell": {"a": 4.707, "b": 7.979, "c": 8.783}, "sites": [["Ru", "8a", 0.125, 0.125, 0.125], ["Al", "16f", 0.125, 0.454, 0.125]], "relaxed_in": "r²SCAN", "starting_structure": "a calculated one from the Materials Project"}, "ground_state": {"method": "r²SCAN", "program": "our DFT code", "energy_above_hull_meV_per_atom": 0, "magnetic_order": "none"}, "notes_on_the_results": {"notes": ["Aligned by the mean electrostatic potential, HSE06's valence-band top lies 0.25 eV below r²SCAN's, and its conduction-band bottom 0.16 eV above r²SCAN's, whose gap is 0.18 eV with the supercell's settings. Unless it is said below, a deep level stays put while those edges move, so its depth changes by that edge's shift.", "The level (+1/0) is shallow: no deeper state of its electron was found by a search that began in PBEsol, and a hydrogen-like model with a calculated band mass of 1.5 free-electron masses binds it by roughly 0.011 eV.", "At a charge of +1, it has 5 Ru at 2.55 to 2.69 Å and 5 Al at 2.60 to 2.72 Å, where Al had 5 Ru at 2.57 to 2.72 Å and 5 Al at 2.60 to 2.73 Å.", "This method can miss carriers that trap themselves on low-spin Co in its oxides, so it may miss one on Ru here, and a shallow level may in truth be deep. At a charge of −1 the extra electrons spread widely from each of the search's usual starting structures that settled in PBEsol, whose conduction band lies too low. So four distorted starting structures were relaxed again at a k-point where that band lies 0.10 eV higher. None gave a settled structure with those electrons localised in the gap. A DX centre isn't ruled out."]}, "run_times": {"this_property": ["Our DFT code, r²SCAN single point (6 atoms, 5×5×5 k-mesh): 5 s on 4 vCPUs (AMD EPYC).", "Our DFT code, HSE06 single point with band energies (6 atoms, 180 k-points, bands at 7 k-points): 73 s on 16 vCPUs (AMD EPYC).", "Our DFT code, r²SCAN single point with band energies (6 atoms, 256 k-points, bands at 4 k-points): 7 s on 4 vCPUs (AMD EPYC).", "Our DFT code, r²SCAN DFPT Γ-point phonons, permittivity and Born charges with their ground state (6 atoms, 256 k-points, further k-points of its own for the field's response): 17 s on 16 vCPUs (AMD EPYC).", "pydefect, finite-size charge corrections, 9 runs: 2 to 3 s each on 4 vCPUs (AMD EPYC), summing to 25 s.", "Its runs, timed or not, include those on the perfect crystal, and any on an element, but not those behind its hull of competing phases."]}}